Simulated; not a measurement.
{"fragment": "CH3CH", "formula": "C2H4", "face": "θ-CuAl₂(001)", "about": "Part of a network of reactions for the thermal atomic layer deposition of CuAl2 on itself. The slab was cut from the crystal at rev-vdW-DF2's lattice (a = 6.044, c = 4.870 Å), and is 7.1 Å thick, with its lowest 55% of atoms held and Al outermost. In rev-vdW-DF2 it had the lowest surface energy of 29 endings of 9 low-index faces that aren't polar, each in its smallest cell, at chemical potentials midway between those of the film's equilibria with its two neighbouring solids. In rev-vdW-DF2's tests of this slab with Cl, CO and an adatom, a finer k-mesh than the energies' moved an energy of adsorption by up to 0.07 eV (5.8%), a wider cell (where the site was the same) by 0.02 eV (1.8%), and more held layers by 0.10 eV (8.0%), where the percentages are of those energies' mean size. The film is taken to be this form of the crystal, though it may grow in another, or be amorphous.", "method": "Plane-wave PAW DFT. rev-vdW-DF2 made the structures and vibrations, from starts that learned potentials proposed, and r²SCAN+rVV10, optB88-vdW and RPBE are single points on those structures. optB88-vdW is close kin to rev-vdW-DF2, so their agreement shows little, and RPBE has no dispersion, so it binds large fragments too weakly. A star marks what is adsorbed. Each fragment is alone in its cell on a clean face, where a film that grows is crowded and rough. Energies are electronic, with no zero-point energy unless they say so. The slab is Al64Cu24, with its lowest 48 atoms held, in a cell of 1.46 nm² by 25 Å, with a dipole correction. Its k-mesh is 3×3 for structures and 3×3 for energies, which are extrapolated from a Gaussian smearing of 0.2 eV. Each energy had a search for lower electronic states. rev-vdW-DF2's also tested for a magnet, and the other methods have spin only where it found one. Free molecules and solids were relaxed in rev-vdW-DF2 too, in cells and meshes of their own, and each method has one cutoff for them and the slab. Atoms count as bonded within 1.22 times the sum of their covalent radii plus 0.1 Å, and hollows of different stacking aren't told apart. Wavenumbers are with the slab held still, so by the reduced mass the stretch of a bond to one of its atoms is too low, by up to about half where that atom is much the lighter.", "search": "The learned potential PET-MAD relaxed 40 starts, which were made by docking it at random sites. It then tried 16 changes to the lowest. Another learned potential relaxed 96 more starts. DFT relaxed 2 of the proposed structures.", "known_errors": ["Against 9 binding energies of H, O and small molecules on Ru, Rh and Ir, derived from measurements, the mean absolute error was 0.33 eV (29% of the mean size) in rev-vdW-DF2, 0.49 (43%) in r²SCAN+rVV10, 0.33 (29%) in optB88-vdW and 0.29 (25%) in RPBE. In rev-vdW-DF2, all of them were too strong. RPBE's error is mostly that of NH₃ and two alkanes, which it binds too weakly or not at all. In rev-vdW-DF2, 7 differences between them of over 0.2 eV (0.61 on average) were 25% off, and 100% had the right sign. So rev-vdW-DF2 missed our pass mark (0.2 eV and 25%, with differences under 50% off and 85% right in sign). Trends between faces are barely tested. No measured case had a halogen, a precursor or a large ligand, or was on Mo or a compound.", "A random 75 early fragments were searched again, about three times as hard and from another seed. In rev-vdW-DF2 that found a state over 0.1 eV lower (3% of a mean formation energy) in 6 of them, by at most 0.8 eV. The larger ones among them had had about 50 to 65 starts on PET-MAD, where later ones have 112."], "formation_energy_eV": {"reaction": "2 CH4(g) → CH3CH* + 2 H2(g)", "rev-vdW-DF2": 1.03, "r²SCAN+rVV10": 1.06, "optB88-vdW": 0.96, "RPBE": 1.6, "range": "0.64 eV, 55% of their mean size (0.10 eV without RPBE)", "signs": "agree"}, "in_rev-vdW-DF2": {"bonded": "C to 2 Al", "bonds_to_the_slab_Å": {"C1–Al(s)": [2.0, 2.0]}, "own_bonds_Å": {"C1–H2": 1.11, "C1–C3": 1.53, "C3–H4": 1.1, "C3–H5": 1.11, "C3–H6": 1.1}, "bader_charge_e": -1.39, "bader_charges_e": {"C1": -1.33, "H2": -0.02, "C3": 0.04, "H4": -0.01, "H5": -0.06, "H6": -0.01}, "work_function_eV": {"clean": 4.06, "with_it": 4.0}, "largest_move_of_a_slab_atom_Å": 0.2, "wavenumbers_cm-1": "98 132 153 269 432 440 735 908 987 1008 1192 1355 1403 1439 2844 2879 2930 2959", "poses_and_their_eV_above_it_on_the_structures_mesh": [["C to 2 Al", 0.0], ["C to 3 Al", 0.55]], "structure_Å": "C1 0.00 0.00 1.49; H2 -0.72 -0.72 1.93; C3 0.74 0.75 2.60; H4 0.06 1.31 3.26; H5 1.46 1.49 2.20; H6 1.33 0.07 3.24; Al(s) 1.06 -1.02 0.12; Al(s) -1.02 1.06 0.12"}, "run_times": ["a search for a fragment's poses with the learned potential PET-MAD (94 atoms): 129 s on 16 vCPUs (AMD EPYC).", "relaxations with a learned potential, and not DFT (94 atoms): 26 s on one shared H100.", "rev-vdW-DF2 relaxation of a slab, 3 runs (88 to 94 atoms): 45 to 211 s each on 16 vCPUs (AMD EPYC).", "rev-vdW-DF2 single point on a slab, with a search for lower electronic states, 3 runs (88 to 94 atoms): 29 to 256 s each on 16 vCPUs (AMD EPYC).", "r²SCAN+rVV10 single point on a slab, with a search for lower electronic states, 2 runs (88 to 94 atoms): 112 to 153 s each on 16 vCPUs (AMD EPYC).", "optB88-vdW single point on a slab, with a search for lower electronic states, 2 runs (88 to 94 atoms): 32 to 84 s each on 16 vCPUs (AMD EPYC).", "RPBE single point on a slab, with a search for lower electronic states, 2 runs (88 to 94 atoms): 34 to 50 s each on 16 vCPUs (AMD EPYC).", "rev-vdW-DF2 force constants of an adsorbate by finite differences in the DFT code (94 atoms): 1,471 s on 16 vCPUs (AMD EPYC)."]}